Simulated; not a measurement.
{"formula": "NiCo3Se8", "space_group": "C2/m", "property": "magnetic ground state among collinear orders", "method": {"name": "r²SCAN+rVV10", "program": "dft", "known_error": "On metals of V to Ni other than oxides and halides in our tests, it told rightly whether a magnet has a net moment or is an antiferromagnet in 82 of 96, made strong magnets' net moments 14% too large on average, and gave moments to 13 of 22 that have no magnetic order. Its competing phases and elements may have used any of our builds. Put on one zero, their energies agreed within 0.13 meV per atom in nine of ten, but about one magnetic run in fifty ended in another state."}, "structure": {"cell": {"a": 10.162, "b": 6.978, "c": 7.87, "beta": 129.92}, "sites": [["Ni", "2a", 0, 0, 0], ["Co", "2b", 0, 0.5, 0], ["Co", "4f", 0.25, 0.25, 0.5], ["Se", "4i", 0.0476, 0, 0.3382], ["Se", "4i", 0.4543, 0, 0.6647], ["Se", "8j", 0.2039, 0.2523, 0.1669]], "relaxed_in": "r²SCAN+rVV10", "starting_structure": "a calculated one from the Alexandria database"}, "values": {"magnetic_order": "none", "kind_of_order_is_decided_in_this_method": true, "net_moment_μB_per_formula_unit": 0.0}, "ground_state": {"method": "r²SCAN+rVV10", "program": "dft", "energy_above_hull_meV_per_atom": 33}, "notes_on_the_results": {"notes": ["No lower state came from starting with parallel or opposed spins."]}}